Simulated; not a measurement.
{"formula": "PrMg", "space_group": "Pm-3m", "property": "plasma frequency and Fermi velocity", "method": {"name": "r²SCAN", "program": "Our DFT code and BoltzTraP2 26.3.1", "known_error": "In our tests on 28 metals, its plasma frequencies missed the measured ones by 13% in the median and were mostly too high, most of all in the magnets Fe and FeSn, at 1.7 and 2.6 times the measured."}, "notes": ["BoltzTraP2 interpolated the bands from 140 irreducible k-points. The sums over the Fermi surface are at 300 K, without spin–orbit coupling. The plasma frequency is Drude's, unscreened. All electrons are taken to have one mean free path λ, which isn't calculated. Correlations that make electrons heavier are left out.", "The remaining notes are on the crystal's structure and ground state.", "Pr is calculated as trivalent, with its 4f electrons held in the core, so their moment and levels are left out. Its PAW file is pslibrary's, regenerated with an added f projector that was set by agreement with VASP."], "caution": "The crystal's structure or ground state is in some doubt; see the notes after the results.", "structure": {"cell": {"a": 3.923}, "sites": [["Pr", "1a", 0, 0, 0], ["Mg", "1b", 0.5, 0.5, 0.5]], "relaxed_in": "r²SCAN", "starting_structure": "a measured one from the Crystallography Open Database"}, "values": {"plasma_frequency_eV": 3.48, "rms_fermi_velocity_1e5_m_per_s": 3.6, "resistivity_times_mean_free_path_1e-16_ohm_m2": 16.3}, "ground_state": {"method": "r²SCAN", "program": "our DFT code", "energy_above_hull_meV_per_atom": 0, "magnetic_order_without_4f_moments": "none"}, "notes_on_the_results": {"notes": ["On their own k-mesh, these sums have 1.08 states per eV and atom at the Fermi level.", "The remaining notes are on the crystal's structure and ground state.", "Learned potentials relaxed some other structures of this formula and put them higher, and DFT didn't calculate them, so one may still be lower."]}, "run_times": {"this_property": ["Our DFT code, r²SCAN single point with band energies, 3 runs (2 atoms, 686 k-points): from 6 s (bands at 60 k-points) to 9 s (bands at 320 k-points) on 4 vCPUs (AMD EPYC), summing to 21 s.", "BoltzTraP2, band interpolation and Boltzmann transport, 2 runs (2 atoms, 3 bands): 4 s (60 irreducible k-points) and 4 s (140 irreducible k-points) on 4 vCPUs (Intel Xeon).", "Together these used 1.9 vCPU-minutes."]}}